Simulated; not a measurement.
{"formula": "K2Ge4O7", "space_group": "P-3m1", "property": "band gap under pressure", "method": {"name": "r²SCAN, from cells of slightly less and more volume with the shape and atoms relaxed, at 0 K", "program": "dft", "known_error": "In our tests of r²SCAN on nine mostly stiff crystals without moments, the gap's dE/d ln V was on average 1.0 eV from the measured one and its dE/dP 7 meV per GPa, though a soft crystal's error per GPa can be many times that."}, "notes": ["The remaining notes are on the crystal's structure and ground state.", "The gap in r²SCAN is typically 20 to 30% too narrow, by our tests."], "caution": "Some of these results are doubtful; see the notes after them.", "values": {"gap_slope_with_pressure_meV_per_GPa": -19.5, "gap_slope_with_log_volume_eV": 0.96, "least_direct_gap_slope_with_log_volume_eV": -3.33, "hydrostatic_bulk_modulus_GPa": 49.4}, "structure": {"cell": {"a": 5.541, "c": 7.918}, "sites": [["K", "2d", "1/3", "2/3", 0.4045], ["Ge", "2c", 0, 0, 0.2188], ["Ge", "2d", "1/3", "2/3", 0.8473], ["O", "1a", 0, 0, 0], ["O", "6i", 0.1717, 0.8283, 0.7068]], "relaxed_in": "r²SCAN", "starting_structure": "a guess, made by putting other elements into another crystal's structure, and relaxing or resizing it with learned potentials"}, "ground_state": {"method": "r²SCAN", "program": "dft", "energy_above_hull_meV_per_atom": 0, "band_gap_eV": 3.69, "magnetic_order": "none"}, "notes_on_the_results": {"notes": ["With 2% less and more volume (steps of 0.02 in ln V), and the shape and atoms relaxed, the pressure changes by +1.02 and −0.95 GPa, which is a bulk modulus of 49.4 GPa. Each 1% of volume changes a by 0.16% and c by 0.68%.", "The r²SCAN gap changes by −23 meV when squeezed and by +16 meV when stretched, so dE/d ln V is 0.96 eV and dE/dP is −19.5 meV per GPa.", "The least direct gap changes by +65 meV when squeezed and by −68 meV when stretched, so its dE/d ln V is −3.33 eV and its dE/dP is 67.5 meV per GPa.", "A slope of under 1 eV in the volume is within the method's error, so even its sign is unsure."]}, "run_times": {"this_property": ["r²SCAN relaxation in a fixed cell, 5 runs (13 atoms, 240 k-points): from 7 s (1 step) to 15 s (4 steps) on 16 vCPUs (Intel Xeon), summing to 55 s.", "r²SCAN single point with band energies, 3 runs (13 atoms, 48 k-points, bands at 32 k-points): 14 to 15 s each on 4 vCPUs (Intel Xeon), summing to 43 s.", "Together these used 18 vCPU-minutes."]}}